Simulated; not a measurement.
{"formula": "MgHgSe2", "space_group": "R3m", "property": "second-order optical susceptibility", "method": {"name": "r²SCAN perturbation theory to third order, for the electrons at low frequency with the ions held, on the structure from r²SCAN+rVV10", "program": "The DFT code, with our own scripts for the figures over directions", "known_error": "The error of these figures isn't known, since our tests against measurement counted no such run."}, "notes": ["The response has local fields but no excitons, and keeps r²SCAN's own gap, which is about 0.7 eV on its k-mesh, though a mesh can miss the band edges.", "The values leave out spin–orbit coupling.", "The remaining notes are on the crystal's structure and ground state.", "Without spin–orbit coupling, a narrow gap in r²SCAN+rVV10 of a compound of Sb, Te, Hg or Tl can be too wide as well as too narrow."], "caution": "Some of these results are doubtful; see the notes after them.", "values": {"powder_d_pm_per_V": null, "largest_d_with_pump_and_harmonic_polarised_alike_pm_per_V": null}, "structure": {"cell": {"a": 4.284, "c": 20.745}, "sites": [["Mg", "3a", 0, 0, 0], ["Hg", "3a", 0, 0, 0.4967], ["Se", "3a", 0, 0, 0.3684], ["Se", "3a", 0, 0, 0.876]], "relaxed_in": "r²SCAN+rVV10", "starting_structure": "a calculated one from the Alexandria database"}, "ground_state": {"method": "r²SCAN+rVV10", "program": "dft", "energy_above_hull_meV_per_atom": 36, "magnetic_order": "none"}, "notes_on_the_results": {"notes": ["This run failed a check, so its figures are only in these notes, as calculated, and aren't given as values. In r²SCAN+rVV10 the least direct gap is only 0.64 eV, under our limit of 0.7 eV, below which a response of third order depends strongly on the gap, and may not be converged.", "d = χ⁽²⁾/2 in pm/V, with x along a and z along c: d₂₂ = +75.1, d₃₃ = −50.4, d₃₁ = −10.1, and symmetry gives the rest.", "Kurtz and Perry's root mean square over orientations, as for a powder, is 58.1 pm/V. With the pump and its harmonic polarised alike, d reaches 77.3 pm/V, at θ = 82° from z and φ = 30° from x.", "The electrons' refractive index at low frequency is 2.741 for light polarised across c and 2.554 along it. Miller's ratio, the powder's d over the cube of the mean susceptibility of 6.18, is 0.246 pm/V. The run bounds its own numerical error at 0.08 pm/V in an entry of d."]}, "run_times": {"this_property": ["r²SCAN DFPT Raman tensors and χ⁽²⁾ with their ground state (4 atoms, 6×6×6 k-mesh, 10×10×10 k-mesh for the density and further k-points of its own for the field's response): 2.6 min on 16 vCPUs (AMD EPYC)."]}}